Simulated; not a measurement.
{"formula": "LaCo3O6", "space_group": "C2/m", "property": "orbital make-up of the electronic states", "method": {"name": "r²SCAN+U (U = 2.3 eV on Co), with Löwdin's projections of the states", "program": "our DFT code", "known_error": "In our tests on eleven compounds of Cr to Ni, VASP's U, which acts on other orbitals than our DFT code's, gave the d states 1 to 9 points more of the valence edge, in one made the lowest empty state another band's, and moved the d states' centre up by up to 0.4 eV and the anion's p down by up to 0.6 in the five where those were compared, while another choice of orbitals often changes a share by 10 to 60% of itself."}, "notes": ["Our DFT code projects the states on free atoms' orbitals, made orthogonal by Löwdin's method, and our own script averages over energy, so counts and shares are approximate.", "A shell's centre is the mean energy of the middle 80% of its filled states, over all its element's atoms, and its marks are the means around their 10% and 90% points. Its count includes its share of the bonds, so a formally empty shell has one too.", "What a shell has below the lowest energy that is counted, as in the 2s bands of N, O and F, is left out, so its count can be short.", "Energies are from the valence-band top, and states are counted down to −12 eV. A shell may have gaps between its marks, so its centre is a mean and needn't be a level. Weight in a distant band can pull a mark far out, and the centre too.", "The U lowers the filled states of the shell that it acts on and raises the empty ones, so these figures depend on its size.", "The shares of the highest filled and the lowest empty state are means over any states that are degenerate with them. Those within 0.3 eV can differ, since a flatter band nearby can outweigh that state.", "The rest of the states lies in shells that aren't named, such as most elements' outer s, or in no orbital, as between the atoms. Most metals' empty p shells aren't projected on, so their neighbours' counts and shares take in part of that weight.", "The d shell of La is wide enough to take in part of the neighbours' states, so its weight in the filled states can be too high.", "The f shell of La is empty in the free atom, so its count is mixed in from other states, and its weight in the filled states depends much on the projection.", "r²SCAN puts the empty f levels of La too low, so their share of the lowest empty states can be too high.", "The remaining notes are on the crystal's structure and ground state.", "In a compound of low-spin Fe, Co or Ni without moments, the gap in r²SCAN+U can be too wide as well as too narrow."], "structure": {"cell": {"a": 4.897, "b": 8.479, "c": 5.813, "beta": 106.19}, "sites": [["La", "2a", 0, 0, 0], ["Co", "2d", 0, 0.5, 0.5], ["Co", "4h", 0, 0.1679, 0.5], ["O", "4i", 0.2261, 0, 0.6787], ["O", "8j", 0.2262, 0.3332, 0.6801]], "relaxed_in": "r²SCAN+U (U = 2.3 eV on Co)", "starting_structure": "a guess, made by putting other elements into another crystal's structure, and relaxing or resizing it with learned potentials"}, "values": {"filled_shells": {"La 5d": {"electrons_per_atom": 1.0, "centre_eV": -3.79, "lower_mark_eV": -5.7, "upper_mark_eV": -1.2}, "La 4f": {"electrons_per_atom": 0.2, "centre_eV": -2.39, "lower_mark_eV": -4.8, "upper_mark_eV": -0.6}, "Co 3d": {"electrons_per_atom": 7.2, "centre_eV": -2.0, "lower_mark_eV": -4.9, "upper_mark_eV": -0.4}, "O 2p": {"electrons_per_atom": 4.9, "centre_eV": -3.26, "lower_mark_eV": -5.5, "upper_mark_eV": -0.7}}, "shares_within_0.3_eV_of_the_valence_band_top_percent": {"Co 3d": 56, "O 2p": 41, "La 5d": 1, "La 4f": 1, "the rest": 2}, "shares_within_0.3_eV_of_the_conduction_band_bottom_percent": {"Co 3d": 65, "O 2p": 19, "La 5d": 6, "La 4f": 2, "the rest": 7}, "shares_of_the_highest_filled_state_percent": {"Co 3d": 51, "O 2p": 45, "La 4f": 1, "the rest": 2}, "shares_of_the_lowest_empty_state_percent": {"Co 3d": 66, "O 2p": 17, "La 4f": 3, "La 5d": 3, "the rest": 11}}, "ground_state": {"method": "r²SCAN+U", "program": "our DFT code", "energy_above_hull_meV_per_atom": 6, "magnetic_order": "none"}, "run_times": {"this_property": ["Our DFT code, r²SCAN+U single point with density of states (10 atoms, 180 k-points, 1,960-point k-mesh for the density of states): 37 s on 16 vCPUs (AMD EPYC)."]}}